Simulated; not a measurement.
{"formula": "Mg4Pd5In", "space_group": "P4/mmm", "property": "optical response and colour of a metal", "method": {"name": "r²SCAN", "program": "dft", "known_error": "In our tests on 21 metals, its reflectance near 633 nm missed the measured one by 4 percentage points in the median, but by 19 to 28 in copper, TiN and AuAl₂, and in an earlier test by 38 in VN."}, "notes": ["The spectrum is that of independent particles, without local fields or spin–orbit coupling. The free electrons' damping isn't calculated, but taken as 0.1 eV. The transitions between bands are smeared by 0.1 eV, and their lifetimes, which would smooth peaks and dips, are left out.", "A reflectance is a flat surface's at normal incidence, and the colour is that of its mirror reflection in daylight. They and ε are means over polarisations. The film is free-standing and has that mean ε, and the sunlight is AM1.5G. The sphere is far smaller than the wavelength, and a value for a range is a mean over photon energy.", "The lowest plasmon is taken as the first energy at which ε₁ rises through zero with an ε₂ under 2, or under 5 if that zero is sharp. The strongest peak of energy loss can lie far higher. Over 8 eV ε₁ often grazes zero, so the plasmon can be many eV wide, and another zero could have counted. Its energy hasn't been tested against measurement."], "values": {"unscreened_plasma_energy_of_free_electrons_eV": 7.11, "least_unscreened_plasma_energy_over_polarisations_eV": 6.76, "polarisation_of_plasmon_and_onset": "none, as they are those of the mean ε", "lowest_plasmon_eV": 12.19, "interband_onset_eV": null, "reflectance_percent": {"450 nm": 47, "550 nm": 59, "633 nm": 71, "650 nm": 73}, "permittivity_at_633_nm": {"ε1": -8.9, "ε2": 6.5}, "interband_ε2": {"0.5 eV": 42, "0.75 eV": 23, "1 eV": 9.5, "1.25 eV": 5.5, "1.5 eV": 4.2, "2 eV": 5.9, "3 eV": 6.2, "5 eV": 4.9}, "plasmonic_quality_−ε1/ε2_at_633_nm": 1.4, "colour_CIELAB": {"L*": 82, "a*": 2, "b*": 13, "C*": 13}, "sunlight_absorbed_by_an_opaque_piece_percent": 24, "daylight_through_a_10_nm_film_percent": 47, "width_of_hyperbolic_range_eV": 0.0, "absorption_of_a_small_sphere_in_water_um2_per_um3": {"400 to 700 nm": 35, "700 to 1350 nm": 2.6}, "mean_interband_ε2_from_800_to_2500_nm": 15}, "structure": {"cell": {"a": 3.176, "c": 15.933}, "sites": [["Mg", "2g", 0, 0, 0.0983], ["Mg", "2g", 0, 0, 0.2951], ["Pd", "1c", 0.5, 0.5, 0], ["Pd", "2h", 0.5, 0.5, 0.1959], ["Pd", "2h", 0.5, 0.5, 0.3947], ["In", "1b", 0, 0, 0.5]], "relaxed_in": "r²SCAN", "starting_structure": "a calculated one from the Alexandria database"}, "ground_state": {"method": "r²SCAN", "program": "dft", "energy_above_hull_meV_per_atom": 18, "magnetic_order": "none"}, "notes_on_the_results": {"notes": ["The free electrons' plasma energy is 7.11 eV (7.3 across c and 6.8 along c). The mean ε₁ first rises through zero at 6.79 eV, but with an ε₂ of 2.8 that is too damped to count as a plasmon. With such a loss a zero counts only if its width is under a fifth of its energy, and this one's width is 5.22 eV. The lowest zero that is sharp, or has little loss, is the plasmon at 12.19 eV.", "Up to 8 eV, the mean ε₂ of the transitions between bands has a local peak of 7.0 at 3.3 eV. It is already over 1 at 0.3 eV, the lowest energy that is looked at, so no onset is given. A clear window, in which it stays under 1 just above the plasmon, is looked for only where the plasmon lies under 5 eV.", "At 633 nm, depending on the polarisation, it reflects 70% across c and 73% along c, a contrast of 3 points.", "The absorption of a small sphere of it in water has no strong, clear peak between 0.5 and 5 eV, but rises to 95 μm² per μm³ by 5 eV. The sphere's plasmon needs ε₁ near −3.5 and a small ε₂."]}, "run_times": {"this_property": ["r²SCAN single point with independent-particle optics (10 atoms, 392 k-points, 150 bands, k·p interpolation between the k-points): 2.0 min on 4 vCPUs (AMD EPYC)."]}}